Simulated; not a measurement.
{"formula": "K3V2Br2F5", "space_group": "I4/mmm", "property": "effective masses", "method": {"name": "r²SCAN+U without spin–orbit coupling or phonons, as the bare bands' conductivity masses, averaged over each edge's carriers at 300 K", "program": "The DFT code and BoltzTraP2 26.3.1"}, "notes": ["A carrier's mass is the harmonic mean over directions.", "The distance to the next band is the least at one k-point, among the states within 0.1 eV of the edge.", "The moments are held in their order, which a real crystal may have lost at 300 K. Another order, even of nearly the same energy, can halve or double a heavy mass.", "Values are capped at 50 mₑ. A heavier mass is only rough, and the interpolation's noise can make it far too light.", "These masses can depend strongly on the U, and with the same U two codes differed by a quarter in one of our tests. Real carriers in such a crystal may hop as small polarons, which are left out.", "The remaining notes are on the crystal's structure and ground state.", "In our tests on five chlorides and bromides, the gap in r²SCAN with a U was up to 1.5 eV too narrow. We have tested no fluoride, whose gap may be several eV too narrow.", "r²SCAN+U can choose the wrong magnetic order, or give one to a crystal that really has none."], "caution": "Some of these results are doubtful; see the notes after them.", "values": {"electron_mass_mₑ": 1.3, "electron_masses_by_direction_mₑ": {"in the ab plane": 0.87, "along c": 14}, "electron_density_of_states_mass_mₑ": 1.6, "effective_density_of_conduction_states_at_300_K_per_cm3": 5e+19, "distance_to_the_next_conduction_band_of_its_spin_eV": 0.13, "hole_mass_mₑ": 36, "hole_masses_by_direction_mₑ": {"in the ab plane": 30, "along c": "over 50"}, "hole_density_of_states_mass_mₑ": 37, "effective_density_of_valence_states_at_300_K_per_cm3": 5.7e+21, "distance_to_the_next_valence_band_of_its_spin_eV": 0.0}, "structure": {"cell": {"a": 4.258, "c": 24.39}, "sites": [["K", "2a", 0, 0, 0], ["K", "4e", 0, 0, 0.1609], ["V", "4e", 0, 0, 0.4159], ["Br", "4e", 0, 0, 0.3071], ["F", "2b", 0, 0, 0.5], ["F", "8g", 0, 0.5, 0.0805]], "relaxed_in": "r²SCAN+U (U = 1 eV on V)", "starting_structure": "a calculated one from the Alexandria database"}, "ground_state": {"method": "r²SCAN+U", "program": "dft", "energy_above_hull_meV_per_atom": 39, "magnetic_order": "antiferromagnetic"}, "notes_on_the_results": {"notes": ["Holes: 30.4 mₑ in the ab plane and 57 along c, with a harmonic mean of 36.0. Their density-of-states mass, with all bands and valleys, is 37.2 mₑ. At the edge's own wavevector, the next band of its spin lies 0.02 eV lower. Among the states within 0.1 eV of the edge, that vertical distance falls to zero.", "The magnetic cell is twice as large as the crystal's primitive cell. That folds the bands, so the next band can be the same one, brought from another wavevector.", "A check of the slopes at some points suggests that the interpolation makes the holes about 8% too heavy."], "on_the_method": {"known_error": "We have no test on magnets or on bands as narrow as its holes', whose masses depend strongly on the functional and the U, and whose real carriers often hop as small polarons."}}, "run_times": {"this_property": ["r²SCAN+U single point with band energies, 6 runs (24 atoms, 100 k-points, spin-polarised): from 24 s (bands at 1 k-point) to 2.8 min (bands at 320 k-points) on 16 vCPUs (Intel Xeon), summing to 7.8 min.", "BoltzTraP2, band interpolation and Boltzmann transport (24 atoms, 22 bands, 285 irreducible k-points): 9 s on 4 vCPUs (AMD EPYC).", "Together these used 2.1 vCPU-hours."]}}